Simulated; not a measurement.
{"formula": "Cu3GaAl2Se6", "space_group": "C2", "property": "point defect", "of": {"defect": "Mg on Cu's site", "site": ["Cu", "4c", 0.1666, 0.75, 0.8328]}, "method": {"name": "r²SCAN supercell at one k-point, searched from several starting structures in PBEsol, corrected for its size, and set against HSE06's band edges", "program": "VASP 6.6.1, with our DFT code for the band edges and the permittivity, and pydefect 0.10.1 for the correction", "known_error": "Twenty donors' levels were 0.15 eV from measured ones on average, but the seven deeper than 0.1 eV were 0.4 off and the worst 1.4; formation energies were 0.5 eV off for Schottky and Frenkel pairs, nearly all in halides, and a like calculation of neutral oxygen vacancies was 0.8 eV off."}, "notes": ["Only the nearest neighbours are listed, so longer bonds may be left out.", "The remaining notes are on the crystal's structure and ground state.", "r²SCAN puts Cu's and Ag's filled d levels too high, so such a compound's gap is typically 0.6 to 1.1 eV too narrow, and can close."], "structure": {"cell": {"a": 7.919, "b": 11.061, "c": 12.521, "beta": 108.43}, "sites": [["Cu", "2a", 0, 0, 0], ["Cu", "2b", 0, 0.2517, 0.5], ["Cu", "4c", 0.1665, 0.5008, 0.3336], ["Cu", "4c", 0.1666, 0.75, 0.8328], ["Ga", "4c", 0.1668, 0.2505, 0.8337], ["Al", "2a", 0, 0.5005, 0], ["Al", "2b", 0, 0.7507, 0.5], ["Al", "4c", 0.1669, 1.0006, 0.3334], ["Se", "4c", 0.0822, 0.6245, 0.1665], ["Se", "4c", 0.0814, 0.8758, 0.6656], ["Se", "4c", 0.0834, 0.3765, 0.6662], ["Se", "4c", 0.0845, 0.1244, 0.1669], ["Se", "4c", 0.25, 0.3762, 0.0013], ["Se", "4c", 0.2495, 0.626, 0.5011]], "relaxed_in": "r²SCAN", "starting_structure": "a guess, made by putting other elements into another crystal's structure, and relaxing or resizing it with learned potentials"}, "values": {"host_band_gap_eV": 1.91, "stable_charges": [1, 0], "transition_levels": [{"charges": "+1/0", "above_valence_band_eV": 1.89, "below_conduction_band_eV": 0.02, "kind": "shallow donor"}], "formation_energy_with_fermi_level_at_valence_band_top_eV": {"+1": -0.32, "0": 1.58, "-1": 3.67}, "formation_energy_with_fermi_level_in_mid_gap_eV": 0.64, "growth_for_these_energies": {"favours_the_defect": "most", "chemical_potentials_from_elements_at_0_K_eV": {"Mg": -2.15, "Cu": 0.0}, "in_equilibrium_with": ["elemental Cu", "solid CuGaSe₂ from the Materials Project", "solid MgAl₂Se₄ (structure by analogy)"]}}, "ground_state": {"method": "r²SCAN", "program": "our DFT code", "energy_above_hull_meV_per_atom": 1, "magnetic_order": "none"}, "notes_on_the_results": {"notes": ["Charges from +1 to −1 were calculated, in a supercell of 72 atoms whose images lie 11.1 Å apart. There, at one mean-value k-point, away from Γ, VASP relaxed eleven defect structures with PBEsol, and then, with r²SCAN, the best at each charge that the defect held. A relaxation stops, often at its first step in the second functional, once it is predicted to gain under 4 meV more in the first or 8 meV in the second, and that gain is counted. One that runs out of steps may have up to 50 meV left. The size correction (after Kumagai and Oba) uses a static permittivity of 9.6 to 10.1 by axis. Of three sites it is on the one that is lowest at a charge of +1, by 0.00 and 0.00 eV in PBEsol. Its other charges were started only there, and on another site its levels may differ. Of the four sites that Cu has, only three were calculated.", "Aligned by the mean electrostatic potential, HSE06's valence-band top lies 0.66 eV below r²SCAN's, and its conduction-band bottom 0.14 eV above r²SCAN's, whose gap is 1.12 eV with the supercell's settings. Unless it is said below, a deep level stays put while those edges move, so its depth changes by that edge's shift.", "The level (+1/0) is shallow: no deeper state of its electron was found by a search that began in PBEsol, and a hydrogen-like model with a calculated band mass of 0.16 free-electron masses binds it by roughly 0.022 eV. No negative state was found to be stable in the gap (though the crossing (+1/−1) lies only 0.08 eV inside the conduction band).", "At a charge of +1, it has 4 Se at 2.53 Å, where Cu had 4 Se at 2.42 Å.", "At a charge of −1 it or the atoms near it can rearrange, but the best such structure that was found misses being stable by 0.18 eV where it comes nearest: it has 4 Se at 2.47 to 2.58 Å, where Cu had 4 Se at 2.42 Å, and one Ga atom has moved 1.7 Å away from the defect's site.", "At a charge of −1 the extra electrons spread widely from each of the search's usual starting structures that settled in PBEsol, whose conduction band lies too low. So four distorted starting structures were relaxed again at a k-point where that band lies 0.26 eV higher. The lowest structure that kept those electrons localised was relaxed in r²SCAN at the usual k-point, and kept them there too.", "With the Fermi level less than 0.32 eV above the valence-band top its energy is below zero, so it would form until it had pushed the Fermi level back."]}, "run_times": {"this_property": ["Our DFT code, r²SCAN single point (24 atoms, 24 k-points): 23 s on 4 vCPUs (AMD EPYC).", "Our DFT code, HSE06 single point with band energies (24 atoms, 45 k-points, bands at 1 k-point): 8.0 min on 32 vCPUs (AMD EPYC).", "Our DFT code, r²SCAN single point with band energies (24 atoms, 45 k-points, bands at 4 k-points): 18 s on 16 vCPUs (AMD EPYC).", "Our DFT code, r²SCAN DFPT Γ-point phonons, permittivity and Born charges with their ground state (24 atoms, 45 k-points, 192-point k-mesh for the density and further k-points of its own for the field's response): 12 min on 16 vCPUs (AMD EPYC).", "pydefect, finite-size charge corrections, 14 runs: 2 to 4 s each on 4 vCPUs (AMD EPYC), summing to 40 s.", "Its runs, timed or not, include those on the perfect crystal, and any on an element, but not those behind its hull of competing phases."]}}